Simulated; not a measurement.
{"formula": "TiAs", "space_group": "P6_3/mmc", "property": "thermal expansion", "method": {"name": "the quasi-harmonic approximation to first order (Grüneisen's relation), by finite displacements in r²SCAN", "program": "The DFT code for the forces and stresses, with our own scripts for the phonons and their sums", "known_error": "In our test of r²SCAN on 24 metals, mostly elements, the mean coefficient near 300 K was typically 10% from the measured one, and nine in ten were within 27%, while along an axis r²SCAN and PBEsol differed by up to 7 × 10⁻⁶/K in seven metals, and by 17 in a layered one."}, "notes": ["The phonons are frozen waves at 4 special wavevectors, in supercells of up to 32 atoms, with the crystal pulled and pushed by up to 0.8%.", "The modes and the stiffness are kept as at 0 K, so above 300 K a real crystal's coefficient usually rises further than these do.", "The full quasi-harmonic approximation, which lets the crystal soften as it swells and here, as a simplification, takes each frequency as a straight line in the strain, is no surer than the first order.", "In our test, a finer set of wavevectors typically moved the Grüneisen parameter of a group of modes by under 0.1, but by up to 0.4, and its mean frequency by up to 6%.", "The listed modes are at the volume of 0 K, and their Grüneisen parameters are for pressure from all sides. A single mode's is less sure than a group's, above all at a low frequency.", "In a metal the axes are much less sure than their mean.", "Left out are defects, melting and other changes of phase, and any anharmonicity beyond the modes' shift with strain.", "A mean coefficient is over the directions, and at one temperature unless a range is named. The bulk moduli are Reuss's bound. Those at 0 and 300 K are the static lattice's at those temperatures' volumes, so they have only the softening that comes from swelling. The modes are grouped by frequency, and their Grüneisen parameters are weighted by heat capacity. Those, the thermal pressures and any compliances are at the volume of 0 K with zero-point motion, and the mean coefficient is the thermal pressure over three times the modulus there.", "Wavevectors q are in the reciprocal axes of the conventional cell."], "values": {"mean_linear_expansion_at_300_K_1e-6_per_K": 9.6, "expansion_by_axis_at_300_K_1e-6_per_K": {"a": 10.5, "b": 10.5, "c": 7.7}, "thermal_pressure_by_axis_at_300_K_MPa_per_K": {"a": 3.6, "b": 3.6, "c": 3.5}, "compliances_at_0_K_per_TPa": {"S11 + S12": 5.15, "S13": -2.2, "S33": 6.61}, "mean_linear_expansion_by_temperature_1e-6_per_K": {"100 K": 5.0, "200 K": 8.5, "300 K": 9.6, "400 K": 10.0, "500 K": 10.3, "700 K": 10.6, "1000 K": 10.9, "1300 K": 11.1}, "mean_linear_expansion_from_300_to_1000_K_1e-6_per_K": 10.4, "fully_quasi_harmonic_expansion_at_300_K_1e-6_per_K": 10.0, "electrons_part_of_expansion_1e-6_per_K": 0.2, "mean_gruneisen_parameter_at_300_K": 1.6, "mean_frequency_by_third_of_the_modes_cm-1": {"lowest": 127, "middle": 204, "highest": 278}, "gruneisen_parameter_by_third_of_the_modes": {"lowest": 1.0, "middle": 1.9, "highest": 1.9}, "part_of_mean_expansion_by_third_of_the_modes_1e-6_per_K": {"lowest": 2.1, "middle": 3.7, "highest": 3.6}, "thermal_pressure_at_300_K_MPa_per_K": 3.6, "zero_point_swelling_percent_of_volume": 0.49, "volume_at_300_K_Å3_per_atom": 17.45, "density_at_300_K_g_per_cm3": 5.84, "static_bulk_modulus_GPa": 126, "bulk_modulus_at_0_K_GPa": 124, "bulk_modulus_at_300_K_GPa": 121, "heat_capacity_at_constant_pressure_at_300_K_J_per_K_mol_atoms": 23.6, "specific_heat_at_300_K_J_per_g_K": 0.384, "electrons_part_of_heat_capacity_J_per_K_mol_atoms": 0.3, "calculated_wavevectors": [{"at": "A", "percent_of_zone": 6.2, "modes_as_cm-1_and_gruneisen_parameter": [[61, 1.6], [61, 1.6], [61, 1.6], [61, 1.6], [81, 1.3], [81, 1.3], [161, 1.6], [161, 1.6], [161, 1.6], [161, 1.6], [204, 1.37], [204, 1.37], [231, 1.98], [231, 1.98], [231, 1.98], [231, 1.98], [266, 2.02], [266, 2.02], [291, 1.78], [291, 1.78], [292, 1.78], [292, 1.78], [292, 1.78], [292, 1.78]]}, {"at": "q = (1/4, 0, 1/2)", "percent_of_zone": 37.5, "modes_as_cm-1_and_gruneisen_parameter": [[93, 1.0], [93, 1.0], [96, 1.0], [96, 1.0], [121, 0.7], [121, 0.7], [167, 1.6], [167, 1.6], [171, 1.7], [171, 1.7], [196, 1.4], [196, 1.4], [224, 2.1], [224, 2.1], [232, 2.13], [232, 2.13], [253, 1.95], [253, 1.95], [285, 1.89], [285, 1.89], [294, 1.82], [294, 1.82], [297, 1.87], [297, 1.87]]}, {"at": "L", "percent_of_zone": 18.8, "modes_as_cm-1_and_gruneisen_parameter": [[103, 0.8], [103, 0.8], [126, 0.7], [126, 0.7], [150, 0.8], [150, 0.8], [169, 1.5], [169, 1.5], [175, 1.56], [175, 1.56], [190, 1.74], [190, 1.74], [214, 2.29], [214, 2.29], [221, 2.14], [221, 2.14], [249, 2.02], [249, 2.02], [280, 2.05], [280, 2.05], [290, 1.9], [290, 1.9], [290, 1.99], [290, 1.99]]}, {"at": "q = (1/4, 1/4, 1/2)", "percent_of_zone": 37.5, "modes_as_cm-1_and_gruneisen_parameter": [[107, 0.7], [107, 0.7], [125, 0.7], [125, 0.7], [142, 0.7], [142, 0.7], [171, 1.44], [171, 1.44], [177, 1.76], [177, 1.76], [192, 1.42], [192, 1.42], [219, 2.33], [219, 2.33], [226, 2.26], [226, 2.26], [236, 2.02], [236, 2.02], [278, 2.03], [278, 2.03], [287, 1.98], [287, 1.98], [293, 1.96], [293, 1.96]]}]}, "structure": {"cell": {"a": 3.643, "c": 12.026}, "sites": [["Ti", "4f", "1/3", "2/3", 0.6175], ["As", "2a", 0, 0, 0], ["As", "2c", "1/3", "2/3", 0.25]], "relaxed_in": "r²SCAN", "starting_structure": "a calculated one from the Materials Project"}, "ground_state": {"method": "r²SCAN", "program": "dft", "energy_above_hull_meV_per_atom": 0, "magnetic_order": "none"}, "notes_on_the_results": {"notes": ["The wavevectors were chosen by the learned potentials PET-OMAD and PET-MAD, which give 8.8 and 10.5 × 10⁻⁶/K for the mean coefficient at 300 K, on structures that the potentials relaxed and DFT didn't. In our tests such a set typically missed a denser one's mean coefficient by 1%, and one time in ten by 4%, and an axis by three times as much.", "No mode at these wavevectors has a negative Grüneisen parameter.", "In DFT the crystal has no imaginary mode at the wavevectors that were calculated for these numbers, near the volume that zero-point motion gives it. The electrons are smeared by 0.25 eV, which can hide an instability that comes from states near the Fermi level. The crystal is stable throughout the zone in the learned potentials PET-OMAD, PET-MAD and PET-OMat, on structures that the potentials relaxed and DFT didn't.", "A separate calculation of its harmonic spectrum, by frozen waves, found no imaginary mode at its own wavevectors."]}, "run_times": {"this_property": ["The learned potential PET-OMAD, relaxation, and quasi-harmonic phonons in supercells (8-atom unit cell): 90 s on 4 vCPUs (Intel Xeon).", "The learned potential PET-MAD, relaxation, and quasi-harmonic phonons in supercells (8-atom unit cell): 2.2 min on 4 vCPUs (Intel Xeon).", "The learned potential PET-OMat, relaxation, and quasi-harmonic phonons in supercells (8-atom unit cell): 93 s on 4 vCPUs (Intel Xeon).", "r²SCAN single point, 12 runs (8 atoms, 784 k-points): 16 to 20 s each on 4 vCPUs (AMD EPYC), summing to 3.6 min.", "r²SCAN single point, 52 runs: from 17 s (16 atoms, 108 k-points) to 60 s (32 atoms, 60 k-points) on 16 vCPUs (AMD EPYC), summing to 29 min.", "Together these used 8.3 vCPU-hours."]}}